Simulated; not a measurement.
{"material": "amorphous Hf₀.₉Si₀.₁O₂ on monolayer WSe₂", "family": "amorphous insulators on monolayer channels", "design": {"channel": "WSe2", "host": "Hf", "guest": "Si", "share": 0.1, "nitrogen": 0}, "what": "one cell of amorphous Hf₀.₉Si₀.₁O₂", "formula": "Hf30O66Si3", "method": "Quenched from the melt with the learned potential PET-MAD, which also gave the vibrations, and relaxed with its cell in r²SCAN (our DFT code). The gap with vibrations is from one snapshot, so its difference from the gap at rest is noisy. A gap is at Γ. It passes over one filled level for every 20 anions, and up to as many empty ones that are spread over fewer than ten atoms. The optical permittivity is from r²SCAN in VASP.", "check_against_measurements": {"summary": "This method failed its check, against 20 barriers for holes by photoemission on MoS₂ and WS₂ of one or more layers. A change of insulator was 1.31 eV off (root mean square), where 0.5 was allowed and predicting no change gives 1.28. The values were 1.0 eV off, and the worst, one each of TiO₂ and ZnO, 2.5 eV. Three changes of channel on silica were 0.95 eV off, against 0.57. Six conduction edges by internal photoemission were from 0.4 eV too low to 1.4 eV too high. These figures are from before hydrogen was tethered to the anions in the melt. The channel's gap, which the barrier for electrons subtracts, is unchecked, as are the density, the permittivity and the bonds.", "properties": {}}, "caveats": ["By our own rule, a cell is partly crystallised if its cations' strongest Bragg peak is over half a perfect crystal's. Glassy ones have 0.15 to 0.4 of it, and some lie between.", "The hybrid's gaps of these glasses can miss those of real films by about 2 eV either way. Silica's is 9.9 eV against a measured 8.9 (Afanas'ev and Stesmans, 2000)."], "quench_ps": 13.8, "partly_crystallised": false, "density_g_cm3": 8.204, "optical_permittivity_zz": 3.857, "gap_ev": {"r2scan": 4.918, "hse06": 6.011, "dielectric_dependent_pbe0": 6.853, "dielectric_dependent_pbe0_with_vibrations": 6.474}, "cations": {"Hf": {"anions_around": 6.233, "median_bond_angstrom": 2.09}, "Si": {"anions_around": 4.0, "median_bond_angstrom": 1.632}}, "largest_force_left_ev_angstrom": 0.034, "structure_from_learned_potential": {"lattice_angstrom": [[10.977, 0.0, 0.0], [0.0, 10.977, 0.0], [0.0, 0.0, 10.977]], "sites_fractional": [["Hf", 0.1891, 0.9568, 0.7292], ["Hf", 0.1772, 0.7934, 0.178], ["Hf", 0.1157, 0.2438, 0.6905], ["Hf", 0.3069, 0.5246, 0.0512], ["Hf", 0.1954, 0.5916, 0.398], ["O", 0.6656, 0.5731, 0.9309], ["O", 0.8857, 0.404, 0.8685], ["Hf", 0.8857, 0.6847, 0.2308], ["O", 0.8606, 0.5589, 0.6307], ["O", 0.7581, 0.3765, 0.4397], ["O", 0.3077, 0.7043, 0.3111], ["O", 0.9651, 0.1969, 0.7806], ["O", 0.92, 0.9544, 0.8604], ["Hf", 0.1094, 0.0821, 0.2697], ["O", 0.4961, 0.8849, 0.3399], ["O", 0.8574, 0.846, 0.3198], ["O", 0.4119, 0.6871, 0.7149], ["O", 0.8376, 0.6045, 0.4036], ["Si", 0.8945, 0.126, 0.496], ["O", 0.6342, 0.8169, 0.6237], ["O", 0.5354, 0.7803, 0.8883], ["O", 0.2737, 0.5424, 0.5602], ["Hf", 0.7883, 0.9925, 0.2288], ["O", 0.9997, 0.0452, 0.4305], ["Hf", 0.0851, 0.4615, 0.8579], ["O", 0.449, 0.0343, 0.6268], ["Hf", 0.2291, 0.6831, 0.6849], ["Hf", 0.7211, 0.6701, 0.5475], ["O", 0.4478, 0.543, 0.1846], ["O", 0.4471, 0.2019, 0.3409], ["O", 0.8785, 0.7057, 0.0508], ["O", 0.0591, 0.2555, 0.2744], ["O", 0.2036, 0.1015, 0.609], ["O", 0.8005, 0.1396, 0.381], ["O", 0.1918, 0.3059, 0.8475], ["Hf", 0.4388, 0.0284, 0.2461], ["Hf", 0.4772, 0.8674, 0.7119], ["O", 0.6001, 0.6237, 0.4083], ["O", 0.2899, 0.3035, 0.5759], ["O", 0.8152, 0.0601, 0.6007], ["Hf", 0.6371, 0.2275, 0.3857], ["O", 0.9491, 0.0469, 0.1677], ["O", 0.1645, 0.1175, 0.093], ["O", 0.3132, 0.9073, 0.1688], ["Hf", 0.0041, 0.8574, 0.4781], ["Hf", 0.3086, 0.1812, 0.9668], ["Hf", 0.571, 0.1605, 0.7311], ["O", 0.2253, 0.5664, 0.8295], ["Hf", 0.0531, 0.4202, 0.2163], ["O", 0.6567, 0.5777, 0.694], ["O", 0.526, 0.7879, 0.1152], ["Hf", 0.4122, 0.3761, 0.2565], ["O", 0.6236, 0.0825, 0.2564], ["O", 0.851, 0.8022, 0.569], ["O", 0.7949, 0.7603, 0.8347], ["O", 0.2972, 0.8491, 0.6259], ["O", 0.054, 0.4687, 0.4029], ["Hf", 0.7893, 0.9162, 0.7107], ["Hf", 0.6821, 0.7454, 0.0162], ["O", 0.1334, 0.7929, 0.8032], ["O", 0.3525, 0.9307, 0.8415], ["O", 0.6969, 0.6548, 0.1936], ["O", 0.5545, 0.2174, 0.5495], ["O", 0.4268, 0.4319, 0.4316], ["O", 0.427, 0.0538, 0.0551], ["Hf", 0.9245, 0.4336, 0.521], ["Si", 0.373, 0.4282, 0.5686], ["Hf", 0.8046, 0.5653, 0.8113], ["O", 0.1039, 0.8879, 0.3128], ["O", 0.2786, 0.0675, 0.358], ["O", 0.9611, 0.2493, 0.5433], ["O", 0.7398, 0.9078, 0.0832], ["O", 0.8761, 0.4828, 0.2096], ["O", 0.6037, 0.3569, 0.2549], ["O", 0.9814, 0.614, 0.8422], ["O", 0.2884, 0.7087, 0.0411], ["O", 0.1126, 0.7082, 0.5182], ["O", 0.6321, 0.9932, 0.775], ["Hf", 0.7108, 0.4988, 0.302], ["Hf", 0.0119, 0.066, 0.9866], ["Hf", 0.3999, 0.8653, 0.0029], ["Si", 0.8539, 0.2571, 0.8591], ["O", 0.0702, 0.6471, 0.2443], ["O", 0.4591, 0.4388, 0.684], ["O", 0.2374, 0.4635, 0.2552], ["O", 0.429, 0.4815, 0.939], ["O", 0.8802, 0.1945, 0.9903], ["O", 0.7202, 0.2441, 0.7992], ["Hf", 0.5109, 0.5673, 0.8078], ["Hf", 0.9776, 0.7853, 0.9103], ["O", 0.0726, 0.8721, 0.044], ["Hf", 0.4934, 0.7142, 0.2809], ["O", 0.4351, 0.1954, 0.8375], ["Hf", 0.3592, 0.1416, 0.5122], ["O", 0.0342, 0.9301, 0.6361], ["O", 0.1208, 0.4625, 0.0432], ["O", 0.3435, 0.3132, 0.0951], ["O", 0.1628, 0.0792, 0.8666], ["O", 0.0577, 0.418, 0.6695]]}, "structure_after_r2scan": {"lattice_angstrom": [[10.834, 0.167, -0.192], [0.167, 11.269, 0.18], [-0.192, 0.18, 10.776]], "sites_fractional": [["Hf", 0.1855, 0.9549, 0.718], ["Hf", 0.1812, 0.7885, 0.1838], ["Hf", 0.1136, 0.2313, 0.6975], ["Hf", 0.3014, 0.5315, 0.0433], ["Hf", 0.2059, 0.5761, 0.4035], ["O", 0.663, 0.5947, 0.9277], ["O", 0.8804, 0.4127, 0.8725], ["Hf", 0.8867, 0.6778, 0.2334], ["O", 0.8669, 0.5632, 0.6351], ["O", 0.7599, 0.3768, 0.4506], ["O", 0.3108, 0.6951, 0.3205], ["O", 0.9547, 0.2033, 0.796], ["O", 0.9178, 0.9583, 0.8556], ["Hf", 0.1142, 0.0731, 0.2569], ["O", 0.5049, 0.868, 0.3392], ["O", 0.8692, 0.8406, 0.3119], ["O", 0.4195, 0.6887, 0.7447], ["O", 0.8404, 0.5954, 0.4059], ["Si", 0.902, 0.1348, 0.4757], ["O", 0.6302, 0.8154, 0.618], ["O", 0.5485, 0.8332, 0.8938], ["O", 0.2639, 0.5352, 0.5887], ["Hf", 0.7959, 0.9941, 0.2306], ["O", 0.9975, 0.0407, 0.4154], ["Hf", 0.0828, 0.4588, 0.8571], ["O", 0.4429, 0.035, 0.6264], ["Hf", 0.2347, 0.6856, 0.6924], ["Hf", 0.7218, 0.6709, 0.5446], ["O", 0.4509, 0.5375, 0.1904], ["O", 0.4454, 0.2024, 0.3415], ["O", 0.8751, 0.7179, 0.0511], ["O", 0.0791, 0.2472, 0.2708], ["O", 0.1934, 0.0981, 0.596], ["O", 0.8184, 0.1698, 0.3495], ["O", 0.1935, 0.3044, 0.8564], ["Hf", 0.4424, 0.0185, 0.2568], ["Hf", 0.4849, 0.8722, 0.7137], ["O", 0.5999, 0.6091, 0.4113], ["O", 0.2823, 0.296, 0.5943], ["O", 0.8044, 0.0719, 0.567], ["Hf", 0.6418, 0.2206, 0.393], ["O", 0.9519, 0.0425, 0.1542], ["O", 0.163, 0.1146, 0.0755], ["O", 0.3135, 0.9044, 0.1749], ["Hf", 0.0075, 0.8533, 0.4698], ["Hf", 0.3082, 0.1872, 0.9695], ["Hf", 0.5727, 0.1639, 0.7331], ["O", 0.2272, 0.5617, 0.8433], ["Hf", 0.0563, 0.411, 0.2176], ["O", 0.6568, 0.5786, 0.6906], ["O", 0.5202, 0.773, 0.1097], ["Hf", 0.4091, 0.3733, 0.2561], ["O", 0.6271, 0.0696, 0.2856], ["O", 0.847, 0.8036, 0.5495], ["O", 0.8044, 0.7681, 0.8167], ["O", 0.2996, 0.8447, 0.6242], ["O", 0.0622, 0.4595, 0.4064], ["Hf", 0.8024, 0.9219, 0.6885], ["Hf", 0.6798, 0.7591, 0.0174], ["O", 0.1317, 0.7928, 0.7964], ["O", 0.3391, 0.9317, 0.839], ["O", 0.698, 0.6543, 0.1975], ["O", 0.5469, 0.221, 0.5525], ["O", 0.38, 0.4369, 0.4337], ["O", 0.4293, 0.0497, 0.0645], ["Hf", 0.9266, 0.4355, 0.525], ["Si", 0.3583, 0.4186, 0.5821], ["Hf", 0.8081, 0.5805, 0.8144], ["O", 0.1138, 0.8883, 0.3148], ["O", 0.2847, 0.061, 0.3575], ["O", 0.9712, 0.2446, 0.5408], ["O", 0.7274, 0.9164, 0.0914], ["O", 0.8776, 0.4798, 0.2102], ["O", 0.6022, 0.353, 0.2658], ["O", 0.9876, 0.6163, 0.8574], ["O", 0.2875, 0.7102, 0.0439], ["O", 0.1192, 0.7053, 0.5179], ["O", 0.649, 0.0028, 0.756], ["Hf", 0.7114, 0.4924, 0.3018], ["Hf", 0.0018, 0.0777, 0.9683], ["Hf", 0.3966, 0.8751, 0.0051], ["Si", 0.8427, 0.2725, 0.867], ["O", 0.073, 0.6492, 0.2518], ["O", 0.4661, 0.4231, 0.6849], ["O", 0.2356, 0.4693, 0.2428], ["O", 0.4389, 0.4808, 0.951], ["O", 0.8664, 0.2033, 0.9997], ["O", 0.7082, 0.2635, 0.8009], ["Hf", 0.515, 0.547, 0.8061], ["Hf", 0.9816, 0.7899, 0.9097], ["O", 0.079, 0.8709, 0.0416], ["Hf", 0.4933, 0.7038, 0.2794], ["O", 0.4346, 0.186, 0.8401], ["Hf", 0.3537, 0.1451, 0.5112], ["O", 0.0134, 0.9316, 0.6331], ["O", 0.1156, 0.4551, 0.0429], ["O", 0.344, 0.3104, 0.0956], ["O", 0.1521, 0.0871, 0.8386], ["O", 0.0515, 0.4066, 0.6761]]}, "run_times": ["r²SCAN and HSE06 on the channel in our DFT code, 2 runs (3 to 12 atoms): 24 to 45 s each on 16 vCPUs (AMD EPYC, Intel Xeon).", "melt, quench and vibrations of the glass with PET-MAD, 6 runs (99 atoms): 1,576 to 2,757 s each on 4 vCPUs (AMD EPYC).", "r²SCAN relaxation of the glass in our DFT code, 6 runs (99 atoms): 158 to 299 s each on 16 vCPUs (AMD EPYC, Intel Xeon).", "levels of the glass in our DFT code, once with HSE06 and twice with dielectric-dependent PBE0, 6 runs (99 atoms): 419 to 753 s each on 16 vCPUs (AMD EPYC, Intel Xeon).", "melt and quench of the film with PET-MAD, 16 runs (132 atoms): 830 to 1,833 s each on 4 vCPUs (AMD EPYC, Intel Xeon).", "relaxation of the sheet on the film with PET-MAD and D3, 16 runs (168 atoms): 453 to 750 s each on 4 vCPUs (AMD EPYC).", "r²SCAN+rVV10 relaxation of the stack in our DFT code, 16 runs (168 atoms): 106 to 596 s each on 16 vCPUs (AMD EPYC, Intel Xeon)."]}